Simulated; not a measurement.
{"series": "Core levels after adsorption of the hydrides of Si, P, S and Cl on bare Co(0001)", "what_changes": "the element", "about": "These values are gathered from the members' own records, and the series may have further members that aren't given here. A pair of members is compared in the methods that have both. The methods disagree on it if two put it in opposite orders, each by more than any stated margin, and it's otherwise too close to tell if one is within that margin. Signs are counted likewise. A percentage is null where the mean size is within the margin. Agreement between methods doesn't show that they're right.", "quantities": [{"quantity": "shift of the named atom's line from the free molecule's, in eV", "methods_and_checks": ["Plane-wave PAW DFT in VASP 6.6.1, as the difference of total energies with and without a core hole, corrected on a surface for the hole's periodic images. Each functional takes the same structure, which r²SCAN+rVV10 in our DFT code relaxed, mostly from a learned potential's proposal. Each element's binding energies are tied to one measured line, so the functionals' agreement on their size shows little, and it's their changes between members that test them. The runs have a frozen core, and on our test molecules r²SCAN's 2p shifts of Al, Si, P and S were on average 6 to 7% larger than all-electron PySCF's, by up to 0.6 eV, and some metals' were off by as large a share or more. A small shift whose initial- and final-state parts nearly cancel can be off by a larger one. A member with unlike atoms of an element gives the sort that its note names. Unless the quantity names an element, that atom can be of another element from one member to the next, as the one that binds comes first. Outside metals each face has its own zero, its vacuum level, so a change of binding energy between faces includes that of their potentials, and spectra wouldn't show it as it stands. Members can differ in their site and coverage, and their own records have the known errors."], "members": [{"member": "PH3", "note": "2p3/2 of P in PH3, bonded to 3 H, and to 2 Co of the surface; counted from free PH3's P bonded to 3 H; its sort is unchecked against measurements", "r²SCAN": -1.69, "RPBE": -1.95, "PBEsol": -1.66}, {"member": "H2S", "note": "2p3/2 of S in H2S, bonded to 2 H, and to 2 Co of the surface; counted from free H2S's S bonded to 2 H", "r²SCAN": -1.17, "RPBE": -1.44, "PBEsol": -1.13}], "agreement": {"margin": 0.1, "all methods": {"on_each_member's_sign": {"agree": 2, "disagree": 0}, "on_each_pair's_order": {"agree": 1, "disagree": 0}}, "RPBE against r²SCAN": {"on_each_member's_sign": {"agree": 2, "disagree": 0}, "on_each_pair's_order": {"agree": 1, "disagree": 0}, "mean_difference": -0.265, "mean_absolute_difference_as_percent_of_the_mean_size": 18.5, "mean_absolute_difference_in_changes_between_members_as_percent_of_their_mean_size": 1.9}, "PBEsol against r²SCAN": {"on_each_member's_sign": {"agree": 2, "disagree": 0}, "on_each_pair's_order": {"agree": 1, "disagree": 0}, "mean_difference": 0.035, "mean_absolute_difference_as_percent_of_the_mean_size": 2.4, "mean_absolute_difference_in_changes_between_members_as_percent_of_their_mean_size": 1.9}}}, {"quantity": "shift from the substrate's own line, of a surface atom that the species has changed, in eV", "methods_and_checks": ["Plane-wave PAW DFT in VASP 6.6.1, as the difference of total energies with and without a core hole, corrected on a surface for the hole's periodic images. Each functional takes the same structure, which r²SCAN+rVV10 in our DFT code relaxed, mostly from a learned potential's proposal. Each element's binding energies are tied to one measured line, so the functionals' agreement on their size shows little, and it's their changes between members that test them. The runs have a frozen core, and on our test molecules r²SCAN's 2p shifts of Al, Si, P and S were on average 6 to 7% larger than all-electron PySCF's, by up to 0.6 eV, and some metals' were off by as large a share or more. A small shift whose initial- and final-state parts nearly cancel can be off by a larger one. A member with unlike atoms of an element gives the sort that its note names. Unless the quantity names an element, that atom can be of another element from one member to the next, as the one that binds comes first. Outside metals each face has its own zero, its vacuum level, so a change of binding energy between faces includes that of their potentials, and spectra wouldn't show it as it stands. Members can differ in their site and coverage, and their own records have the known errors."], "members": [{"member": "PH3", "note": "2p3/2 of surface Co bonded to 9 Co, and to P of the species; its own record has a doubt; its sort is unchecked against measurements", "r²SCAN": -0.06, "RPBE": -0.02, "PBEsol": -0.05}, {"member": "H2S", "note": "2p3/2 of surface Co bonded to 9 Co, and to S of the species; its own record has a doubt", "r²SCAN": -0.1, "RPBE": -0.12, "PBEsol": -0.14}], "agreement": {"margin": 0.1, "all methods": {"on_each_member's_sign": {"agree": 0, "disagree": 0, "too_close_to_tell": 2}, "on_each_pair's_order": {"agree": 0, "disagree": 0, "too_close_to_tell": 1}}, "RPBE against r²SCAN": {"on_each_member's_sign": {"agree": 0, "disagree": 0, "too_close_to_tell": 2}, "on_each_pair's_order": {"agree": 0, "disagree": 0, "too_close_to_tell": 1}, "mean_difference": 0.01, "mean_absolute_difference_as_percent_of_the_mean_size": null, "mean_absolute_difference_in_changes_between_members_as_percent_of_their_mean_size": null}, "PBEsol against r²SCAN": {"on_each_member's_sign": {"agree": 0, "disagree": 0, "too_close_to_tell": 2}, "on_each_pair's_order": {"agree": 0, "disagree": 0, "too_close_to_tell": 1}, "mean_difference": -0.015, "mean_absolute_difference_as_percent_of_the_mean_size": null, "mean_absolute_difference_in_changes_between_members_as_percent_of_their_mean_size": null}}}]}